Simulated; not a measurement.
{"formula": "TaV2", "space_group": "Fd-3m", "property": "Bader charges", "method": {"name": "r²SCAN, with Bader's analysis of the density", "program": "our DFT code", "known_error": "In our tests on over 100 crystals, our DFT code's and VASP's mean charges of an element differed by 0.01 e in the median, and by about 0.3 e at most, in perchlorates, where our DFT code's match a calculation with all the electrons."}, "notes": ["A Bader charge is not an oxidation state: in a salt it's usually smaller, and in an alloy it also counts how the atoms share the space.", "Our own script averages the atoms' charges, and gives any maximum of the density on a bond between two like atoms of a non-metal or metalloid to those atoms.", "Electrons between the atoms, as in an electride, count as an atom's unless the density has a maximum there.", "The values leave out spin–orbit coupling.", "The remaining notes are on the crystal's structure and ground state.", "A real form can lie above another if it is made at high pressure or temperature. DFT can also misrank two forms, as r²SCAN puts rutile above anatase, and hcp Co above bcc."], "values": {"mean_charges_e": {"Ta": 0.2, "V": -0.1}, "mean_basin_volumes_Å3": {"Ta": 18.1, "V": 13.3}}, "structure": {"origin_choice": 2, "cell": {"a": 7.099}, "sites": [["Ta", "8a", 0.125, 0.125, 0.125], ["V", "16d", 0.5, 0.5, 0.5]], "relaxed_in": "r²SCAN", "starting_structure": "a measured one from the Crystallography Open Database"}, "ground_state": {"method": "r²SCAN", "program": "our DFT code", "energy_above_hull_meV_per_atom": 15, "magnetic_order": "none"}, "notes_on_the_results": {"notes": ["The remaining notes are on the crystal's structure and ground state.", "The crystal lies 15 meV per atom above another structure of this formula, one built by analogy in space group P6_3/mmc."]}, "run_times": {"this_property": ["Our DFT code, r²SCAN single point with Bader charges (6 atoms, 1,024 k-points): 6 s on 4 vCPUs (AMD EPYC)."]}}